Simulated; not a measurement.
{"fragment": "Al(CH3)3", "formula": "AlC3H9", "covered_by": "Al*, 23 in the cell, or 15.7 a nm²", "face": "θ-CuAl₂(001)", "about": "Part of a network of reactions for the thermal atomic layer deposition of CuAl2 on itself. The slab was cut from the crystal at rev-vdW-DF2's lattice (a = 6.044, c = 4.870 Å), and is 7.1 Å thick, with its lowest 55% of atoms held and Al outermost. In rev-vdW-DF2 it had the lowest surface energy of 29 endings of 9 low-index faces that aren't polar, each in its smallest cell, at chemical potentials midway between those of the film's equilibria with its two neighbouring solids. In rev-vdW-DF2's tests of this slab with Cl, CO and an adatom, a finer k-mesh than the energies' moved an energy of adsorption by up to 0.07 eV (5.8%), a wider cell (where the site was the same) by 0.02 eV (1.8%), and more held layers by 0.10 eV (8.0%), where the percentages are of those energies' mean size. The film is taken to be this form of the crystal, though it may grow in another, or be amorphous.", "method": "Plane-wave PAW DFT in our DFT code. rev-vdW-DF2 made the structures and vibrations, from starts that learned potentials proposed, and r²SCAN+rVV10, optB88-vdW and RPBE are single points on those structures. optB88-vdW is close kin to rev-vdW-DF2, so their agreement shows little. RPBE has no dispersion, so it binds large fragments too weakly, to the slab and to each other. A star marks what is adsorbed. Energies are electronic, with no zero-point energy unless they say so. PET-MAD ran with D3 dispersion. The slab is Al64Cu24, with its lowest 48 atoms held, in a cell of 1.46 nm² by 27.5 Å, with a dipole correction. Its k-mesh is 3×3 for structures and 3×3 for energies, which are extrapolated from a Gaussian smearing of 0.2 eV. Each energy had a search for lower electronic states. rev-vdW-DF2's also tested for a magnet, and the other methods have spin only where it found one. In a bond or a structure the slab's atoms are marked (s) and the layer's (l), and z is from the slab's highest atom under the layer alone. Atoms count as bonded within 1.22 times the sum of their covalent radii plus 0.1 Å, and hollows of different stacking aren't told apart. Wavenumbers are with the slab held still, so by the reduced mass the stretch of a bond to one of its atoms is too low, by up to about half where that atom is much the lighter. The layer is held still too, so the stretch of a heavy atom's bond to one of its light atoms can be several times too low. The layer serves as the surface. Its atoms stay near their places in the lowest arrangement found in which all touch the slab, and none of the slab's moves by over about 1.8 Å. Each energy is taken against that layer alone. Whatever the equation names is added to the whole layer. Whether such a layer would form, or last at a process's temperature, isn't tested here.", "the_layer_alone_in_rev-vdW-DF2": {"copies_by_their_bonds": {"Al to 4 Al and 1 Cu": 7, "Al to 1 Al": 6, "Al to 2 Al": 5, "Al to 3 Al": 3, "no bond to the slab": 2}, "contacts_of_bonding_length_between_copies": {"Al–Al": 59}}, "known_errors": ["Against 9 binding energies of H, O and small molecules on Ru, Rh and Ir, derived from measurements, the mean absolute error was 0.33 eV (29% of the mean size) in rev-vdW-DF2, 0.49 (43%) in r²SCAN+rVV10, 0.33 (29%) in optB88-vdW and 0.29 (25%) in RPBE. In rev-vdW-DF2, all of them were too strong. RPBE's error is mostly that of NH₃ and two alkanes, which it binds too weakly or not at all. In rev-vdW-DF2, 7 differences between them of over 0.2 eV (0.61 on average) were 25% off, and 100% had the right sign. So rev-vdW-DF2 missed our pass mark (0.2 eV and 25%, with differences under 50% off and 85% right in sign). Trends between faces are barely tested. No measured case had a halogen, a precursor or a large ligand, or was on Mo or a compound.", "In all 26 whole reactions that were checked against tabulated enthalpies (of metal halides, carbonyls and RuO₄), all four methods put the way from the gaseous precursor to the film too far uphill, by a mean 1.6 to 1.9 eV a molecule (47% to 57% of the mean size). Their spread doesn't show this error, and how it's shared among the steps is unknown.", "That check is of clean faces. Among spectators only two values were checked, water's binding among O on Ru and CO's barrier to burning among O on Rh (with 0.44 of a layer, against the measured 0.5), and the mean absolute error was 0.18 eV (20% of the mean size) in rev-vdW-DF2, 0.33 (37%) in r²SCAN+rVV10, 0.18 (21%) in optB88-vdW and 0.27 (30%) in RPBE. These are too few for a pass.", "A lower arrangement may exist. A fragment that is no step's reactant has seldom had such a start.", "Of 161 random states and tops on covered faces, a search twice as long from another seed found one lower by over 0.1 eV for 29 (18%), by 1.12 eV at most, and only a higher one for 25. It found one for 1 of the 2 that had none.", "In 14 random cases with no spin in the narrower cells, VASP's r²SCAN+rVV10 gave the saddles' heights over their two ends within 0.008 eV of this program's on average (1.0% of their mean size), and 0.04 eV at worst."], "search": "The learned potential PET-MAD relaxed 112 starts, and then 64 changes to the lowest. The starts brought the free molecule down onto the layer, and as that could bond its centre to the surface, 48 more were docked. Another learned potential relaxed the lowest again, with more starts. DFT relaxed 5 of the proposed structures.", "reaction": "Al(CH3)3(g) → Al(CH3)3*", "its_energy_eV": {"covered": {"rev-vdW-DF2": -0.92, "r²SCAN+rVV10": -1.15, "optB88-vdW": -0.95, "RPBE": -0.03, "range": "1.12 eV, 147% of their mean size (0.23 eV without RPBE)", "signs": "too near zero to tell"}, "clean": {"rev-vdW-DF2": -0.98, "r²SCAN+rVV10": -1.14, "optB88-vdW": -1.03, "RPBE": -0.21}}, "rise_from_the_clean_face_eV": {"rev-vdW-DF2": 0.07, "r²SCAN+rVV10": -0.01, "optB88-vdW": 0.08, "RPBE": 0.18, "range": "0.19 eV, of values near zero (0.09 eV without RPBE)", "signs": "too near zero to tell"}, "in_rev-vdW-DF2": {"bonded": "Al to 2 Al; C to 1 Al", "bonded_on_the_clean_face": "Al to 2 Al; C to 1 Al", "bonds_to_the_slab_Å": {"Al1–Al(l)": [2.67, 2.87], "C2–Al(l)": [2.11]}, "own_bonds_Å": {"Al1–C2": 2.26, "Al1–C6": 1.97, "Al1–C10": 1.97}, "bader_charge_e": -0.24, "bader_charges_e": {"Al1": 2.07, "C2": -0.9, "C6": -0.71, "C10": -0.71}, "work_function_eV": {"the_layer_alone": 4.32, "with_it": 4.15}, "structure_Å": "Al1 0.00 0.00 4.62; C2 1.57 -1.56 5.09; H3 1.58 -0.78 5.88; H4 0.99 -2.42 5.46; H5 2.63 -1.85 5.08; C6 0.68 1.70 5.35; H7 0.79 1.64 6.45; H8 -0.02 2.52 5.14; H9 1.66 1.99 4.93; C10 -1.56 -0.91 5.40; H11 -1.40 -1.09 6.48; H12 -2.46 -0.29 5.30; H13 -1.78 -1.88 4.92; Al(l) -0.18 0.22 1.96; Al(l) 1.70 -1.64 2.98"}, "doubts": ["Some of these results are doubtful; see the notes after them."], "notes_on_the_results": {"doubts": ["Al(CH3)3* moves an atom of the slab or the layer by 0.87 Å, so it doesn't simply lie on the face as that was cut.", "In rev-vdW-DF2 2 of 5 starts of Al(CH3)3* didn't stay as they were. The lowest of those became Al(CH3)2* + CH3*, 0.20 eV below the given state, which may be short-lived."]}, "run_times": ["a search for a fragment's layers with the learned potential PET-MAD (116 atoms): 3,541 s on 16 vCPUs (AMD EPYC).", "anneals by molecular dynamics, and relaxations with a learned potential, and not DFT (111 atoms): 121 s on one shared H100.", "relaxations with a learned potential, and not DFT, 2 runs (111 to 124 atoms): 2 to 33 s each on one shared H100.", "rev-vdW-DF2 relaxation of a slab in our DFT code, 13 runs (111 to 124 atoms): 81 to 2,454 s each on 16 vCPUs (AMD EPYC, Intel Xeon).", "rev-vdW-DF2 single point on a slab in our DFT code, with a search for lower electronic states, 4 runs (111 to 124 atoms): 62 to 344 s each on 16 vCPUs (AMD EPYC, Intel Xeon).", "a search for a fragment's poses with the learned potential PET-MAD (124 atoms): 1,054 s on 16 vCPUs (AMD EPYC).", "r²SCAN+rVV10 single point on a slab in our DFT code, with a search for lower electronic states, 2 runs (111 to 124 atoms): 134 to 178 s each on 16 vCPUs (AMD EPYC).", "optB88-vdW single point on a slab in our DFT code, with a search for lower electronic states, 2 runs (111 to 124 atoms): 56 to 81 s each on 16 vCPUs (AMD EPYC).", "RPBE single point on a slab in our DFT code, with a search for lower electronic states, 2 runs (111 to 124 atoms): 63 to 72 s each on 16 vCPUs (AMD EPYC, Intel Xeon).", "rev-vdW-DF2 force constants of an adsorbate by finite differences in our DFT code, 3 runs (124 atoms): 743 to 1,655 s each on 16 vCPUs (AMD EPYC, Intel Xeon)."]}